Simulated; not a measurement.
{"material": "amorphous Ge₂₉Sb₁₂Se₃₇S₂₂", "nominal_atomic_percent": {"Ge": 29.0, "S": 22.0, "Sb": 12.0, "Se": 37.0}, "how_its_cells_were_made": "A learned potential (a NEP) cooled 6 melts of about 100 atoms (starting temperature 1200 K) at 0.7 K/ps, under 0.3 GPa, and another, PET-MAD, annealed them. VASP, in r²SCAN+rVV10 without spin, then relaxed each glass's atoms and volume at 0 K. The melts were cooled under a load, which was chosen to bring six trial glasses near their measured densities. So fast a quench leaves more disorder than a real glass has, and the composition may really crystallise or unmix.", "cell": "Number 5 of 6. One cell's values scatter about the glass's.", "atoms_in_the_cell": {"Ge": 29, "S": 22, "Sb": 12, "Se": 37}, "structure": {"method": "A learned potential's quench, last relaxed in r²SCAN+rVV10 by our DFT code.", "cubic_cell_side_angstrom": 14.009, "positions_angstrom": {"Ge": [[8.34, 1.5, 9.45], [5.72, 9.49, 11.12], [8.9, 5.11, 0.45], [2.92, 9.21, 0.17], [12.07, 6.51, 13.04], [4.02, 2.02, 4.98], [3.02, 8.37, 3.8], [8.42, 12.36, 2.28], [11.97, 10.13, 12.14], [12.75, 11.27, 1.43], [2.88, 5.93, 2.34], [9.02, 3.65, 4.22], [2.29, 4.96, 10.1], [1.34, 10.73, 12.92], [5.84, 7.95, 6.62], [2.43, 2.04, 12.19], [9.5, 2.89, 7.72], [5.85, 4.42, 2.62], [9.95, 2.4, 0.96], [0.2, 6.05, 6.07], [8.9, 8.61, 13.03], [5.15, 0.81, 12.37], [2.24, 8.63, 7.11], [4.66, 7.8, 9.65], [0.19, 4.03, 2.76], [9.18, 9.91, 5.64], [13.92, 12.21, 9.75], [12.18, 3.22, 5.47], [9.86, 13.9, 12.45]], "S": [[13.86, 9.1, 12.63], [11.41, 0.59, 0.3], [5.79, 2.43, 1.77], [6.87, 12.13, 8.08], [2.8, 7.25, 10.63], [3.82, 1.28, 10.56], [1.76, 11.55, 10.87], [5.02, 5.98, 1.34], [7.94, 5.26, 3.0], [8.24, 1.18, 13.76], [6.17, 13.35, 2.13], [10.92, 4.81, 4.54], [11.98, 11.98, 10.86], [13.47, 9.4, 2.39], [5.38, 8.04, 4.53], [2.13, 3.64, 1.87], [11.13, 1.68, 6.65], [4.34, 9.3, 7.85], [10.38, 9.0, 4.05], [13.69, 4.07, 6.93], [13.9, 11.11, 7.83], [2.05, 9.88, 5.31]], "Sb": [[1.4, 13.99, 6.67], [4.69, 12.63, 4.06], [6.89, 12.73, 12.02], [0.22, 8.82, 8.85], [12.35, 3.91, 9.92], [8.73, 5.68, 10.55], [6.46, 2.98, 13.38], [5.28, 0.05, 7.97], [8.66, 13.11, 6.74], [13.66, 1.67, 0.49], [12.51, 10.27, 4.51], [5.64, 11.46, 0.38]], "Se": [[10.89, 8.2, 11.27], [9.38, 1.56, 3.26], [0.06, 1.7, 11.94], [1.8, 7.18, 0.4], [3.39, 12.43, 7.24], [2.92, 0.5, 3.53], [7.26, 3.53, 10.39], [10.54, 4.99, 8.32], [0.24, 0.43, 9.02], [3.27, 0.57, 13.87], [2.83, 2.18, 7.02], [10.49, 6.85, 0.97], [7.75, 11.63, 4.7], [10.48, 11.26, 7.11], [5.72, 6.15, 8.26], [12.63, 4.02, 0.97], [4.63, 4.28, 4.69], [7.54, 10.15, 1.54], [13.87, 6.21, 3.73], [7.76, 3.6, 6.22], [10.51, 1.19, 10.49], [4.79, 11.66, 10.85], [5.16, 8.72, 13.35], [13.62, 2.08, 4.01], [11.97, 12.53, 3.27], [0.49, 12.45, 0.33], [6.02, 0.64, 5.38], [10.7, 4.54, 12.03], [12.79, 7.77, 6.92], [13.9, 5.91, 10.38], [8.1, 8.4, 7.13], [10.81, 10.8, 0.09], [2.48, 6.3, 6.64], [8.0, 9.66, 10.82], [3.39, 10.33, 2.26], [7.48, 6.5, 12.78], [2.9, 4.31, 12.47]]}}, "density": {"method": "The volume that VASP's r²SCAN+rVV10 gave after the learned potential's quench.", "known_error": "It was about 4% under the measured density in 32 chalcogenide glasses and films.", "g_per_cm3": 4.35}, "thermal_conductivity": {"method": "Calculated by the harmonic theory of Allen and Feldman, in r²SCAN+rVV10 without spin, by our plane-wave PAW DFT code. That relaxed the cell's atoms again at its volume, to 0.003 eV/Å, and found its force constants by perturbation theory, at 300 eV and Γ. They were interpolated to 4×4×4 wavevectors, with the long-ranged forces of the Born charges. A mode's diffusivity sums its couplings to the others by the heat flux, and we gave that sum's delta function a Gaussian's standard deviation of 0.45 meV, which is four spacings of the lower half of the modes. The modes have Bose–Einstein statistics, and the structure is frozen at every temperature. Anharmonicity, the long free paths of sound waves, any electrons' heat and a film's interfaces are left out.", "known_error": "It usually reads low, and it failed its check on changes. For about 35 chalcogenide glasses and films at room temperature, it gave a median of about 0.75 of the measured value, and 0.6 to 1.15 for eight in ten. Most bulk selenides read about 0.7, as did Ge₂Sb₂Te₅, the best-measured film, while one laboratory's films and two Te-rich glasses mostly read high. It followed the changes among bulk Ge–Ga–Se glasses, but among like tellurides it did worse than assuming none. Other temperatures are unchecked, and many such glasses soften or crystallise below 600 K.", "at_300_k_w_per_m_k": 0.175, "along_x_y_and_z_at_300_k_w_per_m_k": [0.194, 0.135, 0.195], "by_temperature_w_per_m_k": {"100 K": 0.152, "150 K": 0.165, "200 K": 0.17, "250 K": 0.173, "300 K": 0.175, "400 K": 0.176, "500 K": 0.177, "600 K": 0.178}}, "dielectric_response": {"method": "Perturbation theory in r²SCAN+rVV10 by our DFT code, on one shifted k-point, with the ions' part from the harmonic modes at Γ. One soft mode can dominate that part in a cell.", "known_error": "These weren't checked against measurements, and defect levels in a quenched cell's gap can inflate them. In 99 chalcogenide cells the electronic constant was a median 6% above that of a method in VASP, and the static one 9%.", "electronic_dielectric_constant": 8.75, "static_dielectric_constant": 15.9, "mean_born_charges_e": {"Ge": 2.46, "S": -1.97, "Sb": 2.83, "Se": -1.68}}, "run_times": ["r²SCAN+rVV10 relaxation, perturbation theory with a field and Allen–Feldman sums in our DFT code (100 atoms): 761 s on 16 vCPUs (AMD EPYC)."]}